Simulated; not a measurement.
{"formula": "Ca2MgZnBi4", "space_group": "I-4m2", "property": "relaxed structure and formation energy", "method": {"name": "r²SCAN+rVV10", "program": "our DFT code"}, "notes": ["A learned potential took the relaxation's first steps, and DFT finished it. No distortion of lower symmetry was looked for, except any that an order of spins or orbitals brings, so the crystal may be unstable against one.", "The hull is built from a list of measured and predicted phases of these elements, in the same method. Most of those were relaxed by a learned potential and then loosely by DFT, which in a few left the potential's cell as it was.", "Without spin–orbit coupling, which lowers free atoms of Tl, Pb, Bi and Po, the cohesive energy is too high.", "The states at the Fermi level are averaged over about 0.1 eV.", "A label such as Bi1 counts that element's sites, in the structure's order.", "Our list of phases has no other structure of this formula, so none was compared."], "structure": {"cell": {"a": 4.482, "c": 22.491}, "sites": [["Ca", "4e", 0, 0, 0.1128], ["Mg", "2c", 0, 0.5, 0.25], ["Zn", "2d", 0, 0.5, 0.75], ["Bi", "4e", 0, 0, 0.3329], ["Bi", "4f", 0, 0.5, 0.5011]], "relaxed_in": "r²SCAN+rVV10", "before_relaxation": {"source": "a calculated one from the Open Quantum Materials Database", "space_group": "I-4m2", "cell": {"a": 4.546, "c": 22.549}, "sites": [["Ca", "4e", 0, 0, 0.114], ["Mg", "2c", 0, 0.5, 0.25], ["Zn", "2d", 0, 0.5, 0.75], ["Bi", "4e", 0, 0, 0.335], ["Bi", "4f", 0, 0.5, 0.5013]]}}, "values": {"formation_energy_eV_per_atom": -0.557, "energy_above_hull_meV_per_atom": 35, "cohesive_energy_eV_per_atom": 2.82, "band_gap_eV": 0.0, "states_at_fermi_level_per_eV_per_atom": 0.19, "unenhanced_sommerfeld_coefficient_mJ_per_K2_per_mol_of_atoms": 0.45, "density_g_per_cm3": 7.39, "volume_Å3_per_atom": 28.24, "magnetic_order": "none", "formation_energy_with_spin_orbit_eV_per_atom": -0.539, "band_gap_with_spin_orbit_eV": 0.0, "states_at_fermi_level_with_spin_orbit_per_eV_per_atom": null, "dimensions_of_bonding": 3, "is_polar": false, "nearest_neighbours_Å": {"Mg–Bi": 2.92, "Zn–Bi": 2.92, "Bi–Bi": 3.17, "Ca–Bi": 3.36}, "neighbours": {"Ca": "8 Bi (2 at 3.36 and 6 at 3.40 Å), 2 Mg at 3.81 Å and 2 Zn at 3.81 Å", "Mg": "4 Bi at 2.92 Å, 4 Zn at 3.17 Å and 4 Ca at 3.81 Å", "Zn": "4 Bi at 2.92 Å, 4 Mg at 3.17 Å and 4 Ca at 3.81 Å", "Bi1": "2 Mg at 2.92 Å, 2 Zn at 2.92 Å and 4 Ca at 3.40 Å", "Bi2": "4 Bi at 3.17 Å and 4 Ca (2 at 3.36 and 2 at 3.40 Å)"}, "lowest_mixture_of_other_formulas": [{"formula": "Ca9Zn4Bi9", "space_group": "Pbam", "share_of_atoms": 0.45, "formation_energy_eV_per_atom": -0.812, "structure_is_from": "the Materials Project"}, {"formula": "CaMg2Bi2", "space_group": "P-3m1", "share_of_atoms": 0.312, "formation_energy_eV_per_atom": -0.698, "structure_is_from": "the Materials Project"}, {"formula": "Bi", "share_of_atoms": 0.191}, {"formula": "Ca4Zn51", "space_group": "R-3", "share_of_atoms": 0.047, "formation_energy_eV_per_atom": -0.193, "structure_is_from": "the Materials Project"}], "energy_above_that_mixture_meV_per_atom": 35}, "notes_on_the_results": {"notes": ["The values with spin–orbit coupling rest on a further run, with no atom moved. All the others leave it out. In our tests on six compounds, our DFT code and VASP differed by 0.01 eV per atom on average in the coupling's effect on the formation energy. Its states at the Fermi level have no value with spin–orbit coupling, since the further runs, on their own k-points, don't agree well enough with the ground state.", "The formation energy is relative to fcc Ca, hcp Mg, hcp Zn and rhombohedral Bi.", "No moments survive from a start with parallel spins.", "It has no gap, as the valence and conduction bands overlap, by at least 0.33 eV.", "With spin–orbit coupling it has no gap, as the valence and conduction bands overlap by at least 0.07 eV. Without it there is none, as they overlap by at least 0.33 eV. The two overlaps come from different k-points, so a change in them needn't all be the coupling's."], "on_the_method": {"known_error": "On compounds with a large volume per atom in our tests, it missed measured formation enthalpies by 0.06 eV per atom and volumes by 1.7% on average. Its competing phases and elements may have used any of our builds. Put on one zero, their energies agreed within 0.13 meV per atom in nine of ten, but about one magnetic run in fifty ended in another state."}}, "run_times": {"relaxation_and_ground_state": ["The learned potential PET-MAD, first guess at the structure, which DFT may not use (8 atoms): 16 s on 4 vCPUs (AMD EPYC).", "Our DFT code, r²SCAN+rVV10 single point, 4 runs (8 atoms): from 9 s (144 k-points, light settings) to 21 s (512 k-points) on 4 vCPUs (AMD EPYC), summing to 58 s.", "Our DFT code, r²SCAN+rVV10 relaxation (8 atoms, 243 k-points, 6 steps): 16 s on 16 vCPUs (AMD EPYC).", "Our DFT code, r²SCAN+rVV10 single point with band energies, 3 runs (8 atoms, 243 k-points): from 8 s (bands at 64 k-points) to 15 s (bands at 314 k-points) on 16 vCPUs (AMD EPYC), summing to 37 s.", "Our DFT code, r²SCAN+rVV10 single point with band energies (8 atoms, 243 k-points, bands at 15 k-points): 13 s on 4 vCPUs (AMD EPYC).", "Our DFT code, r²SCAN+rVV10 single point with density of states (8 atoms, 147 k-points, 1,176-point k-mesh for the density of states): 13 s on 16 vCPUs (AMD EPYC).", "Our DFT code, r²SCAN+rVV10+SOC single point with density of states (8 atoms, 147 k-points, 1,176-point k-mesh for the density of states): 80 s on 16 vCPUs (AMD EPYC).", "Our DFT code, r²SCAN+rVV10+SOC single point with band energies (8 atoms, 147 k-points, bands at 12 k-points): 14 s on 16 vCPUs (AMD EPYC).", "Together these used 48 vCPU-minutes."]}}